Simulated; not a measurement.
{"formula": "Ag2GaAlS4", "space_group": "I-4", "property": "surface energy and band edges", "of": {"face": "(1 0 1)", "terminations": ["Ag, with S at 0.62 Å, Ag at 1.26 Å, S at 2.10 Å and Ga at 2.51 Å beneath it as cut", "S, with Al at 0.42 Å beneath it as cut"]}, "method": {"name": "r²SCAN on a slab, with HSE06 for the band edges that are marked so", "program": "dft", "known_error": "In our tests on ten faces, ionisation energies were on average 0.4 eV off in HSE06 and 0.8 in r²SCAN, and up to 1.1 and 1.7 too low (MgO), and seven faces' affinities 0.3 and 0.4 eV off on average, and up to 0.9 and 1.2; the surface energy is untested."}, "notes": ["The cut breaks 8.8 Ag–S (2.56 Å) and 2.9 Al–S (2.26 Å) bonds per nm², for the two new faces together.", "The slab's two sides differ, so its energy and stress are their means, and any pair of numbers is in the order of the terminations.", "The slab is bare and stoichiometric. A learned potential (PET-OMat) chose its cut and starting positions, from which r²SCAN relaxed it, with its middle held. A reconstruction may have been missed.", "The remaining notes are on the crystal's structure and ground state.", "r²SCAN puts Cu's and Ag's filled d levels too high, so such a compound's gap is typically 0.6 to 1.1 eV too narrow, and can close."], "structure": {"cell": {"a": 5.745, "c": 10.36}, "sites": [["Ag", "2a", 0, 0, 0], ["Ag", "2c", 0, 0.5, 0.25], ["Ga", "2b", 0, 0, 0.5], ["Al", "2d", 0, 0.5, 0.75], ["S", "8g", 0.2078, 0.2514, 0.6262]], "relaxed_in": "r²SCAN", "starting_structure": "a calculated one from the Open Quantum Materials Database", "slab": {"atoms": 32, "thickness_A": 20.1, "surface_cell": {"a": 5.74, "b": 6.58, "gamma": 115.9}}}, "values": {"mean_surface_energy_J_per_m2": 0.53, "ionisation_energy_eV": [5.89, 6.31], "electron_affinity_eV": [3.85, 4.27], "ionisation_energy_hse06_eV": [6.35, 6.8], "electron_affinity_hse06_eV": [3.63, 4.09], "mean_tensile_surface_stress_averaged_over_directions_N_per_m": -0.1, "outer_atoms_move_out_from_slab_middle_A": [{"Ag": -0.8}, {"S": -0.05}]}, "ground_state": {"method": "r²SCAN", "program": "dft", "energy_above_hull_meV_per_atom": 1, "magnetic_order": "none"}, "notes_on_the_results": {"notes": ["Relaxing forms new Ag–Ag bonds of 2.86 Å.", "Another cut of this face gives 0.47 J/m², as the mean of its two sides."]}, "run_times": {"this_property": ["The learned potential PET-OMat, first guess at the structure, which DFT may not use (8 atoms): 10 s on 4 vCPUs (Intel Xeon).", "The learned potential PET-OMat, screening and relaxations of candidate slabs, 3 runs (at most 128 atoms): from 94 s (1 face) to 8.2 min (14 faces) on 16 vCPUs (AMD EPYC), summing to 11 min.", "r²SCAN single point, 11 runs (cell with vacuum): from 15 s (24 atoms, 16 k-points) to 52 s (72 atoms, 8 k-points) on 16 vCPUs (AMD EPYC), summing to 5.1 min.", "r²SCAN single point, 8 runs: from 10 s (8 atoms, 80 k-points) to 31 s (24 atoms, 16 k-points, cell with vacuum) on 4 vCPUs, summing to 2.5 min.", "r²SCAN relaxation in a fixed cell, 2 runs (24 atoms, 9 k-points, cell with vacuum): 41 s (4 steps) and 46 s (5 steps) on 4 vCPUs (Intel Xeon 6975P-C).", "r²SCAN relaxation in a fixed cell, 6 runs (cell with vacuum): from 18 s (24 atoms, 9 k-points, 5 steps) to 66 s (72 atoms, 6 k-points, 6 steps) on 16 vCPUs (AMD EPYC), summing to 3.4 min.", "r²SCAN single point with band energies, 4 runs (cell with vacuum): from 55 s (32 atoms, 16 k-points, bands at 29 k-points) to 2.0 min (72 atoms, 8 k-points, bands at 22 k-points) on 16 vCPUs (AMD EPYC), summing to 4.8 min.", "r²SCAN single point with band energies (8 atoms, 4×4×4 k-mesh, bands at 1 k-point): 7 s on 4 vCPUs (AMD EPYC).", "HSE06 single point with band energies (8 atoms, 4×4×4 k-mesh, bands at 2 k-points): 22 s on 16 vCPUs (AMD EPYC).", "HSE06 single point, 4 runs (cell with vacuum): from 1.7 min (24 atoms, 4 k-points) to 7.2 min (48 atoms, 3 k-points) on 16 vCPUs (AMD EPYC), summing to 16 min.", "Together these used 11 vCPU-hours.", "These runs were for 4 cuts of its faces together."]}}